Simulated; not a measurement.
{"formula": "BaSrCa2Au", "space_group": "P4/mmm", "property": "Mössbauer parameters", "of": {"nucleus": "197Au"}, "method": {"name": "r²SCAN", "program": "dft", "known_error": "Those of linear gold(I) were 11 to 38% too small, and those of square-planar gold(III) up to 1.9 mm/s off, most of all where the measured one is near zero. These runs use the DFT code's usual PAW data, as the ground state did."}, "notes": ["The hyperfine field rests on the calculated magnetic order, leaves out its orbital and dipolar parts, which can be as large, and isn't given as a value. It has hardly been tested at this nucleus, and may be several times off.", "Spin–orbit coupling is left out, which can move the gradients at and beside Au. In our tests it moved some heavy elements' by next to nothing, and Bi's in Bi₂Se₃ by over half.", "The gradients are those of the magnetic state, whose order, uneven filling of the orbitals or slight distortion can give a site a gradient or an asymmetry that the structure's symmetry forbids.", "The line was fitted to shifts from −1.47 to +2.45 mm/s, so one outside that range may be further off.", "The remaining notes are on the crystal's structure and ground state.", "r²SCAN can give a metal moments that are too large, or that the real one lacks, and can choose the wrong order."], "values": {"sites": {"Au": {"isomer_shift_mm_per_s": null, "quadrupole_splitting_mm_per_s": 0.5, "Vzz_1e21_V_per_m2": 4.74, "asymmetry": 0, "Vzz_axis": "along c (towards a neighbouring Sr)", "contact_hyperfine_field_T": null}}}, "structure": {"cell": {"a": 5.944, "c": 6.177}, "sites": [["Ba", "1a", 0, 0, 0], ["Sr", "1c", 0.5, 0.5, 0], ["Ca", "2e", 0, 0.5, 0.5], ["Au", "1d", 0.5, 0.5, 0.5]], "relaxed_in": "r²SCAN", "starting_structure": "a calculated one from the Alexandria database"}, "ground_state": {"method": "r²SCAN", "program": "dft", "energy_above_hull_meV_per_atom": null, "magnetic_order": "ferromagnetic"}, "notes_on_the_results": {"notes": ["The parameters are for atoms at rest. Velocities are for the γ ray of 77.3 keV. The splitting has the sign of eQVzz, for the ground level's tabulated quadrupole moment Q of +547 mb (Stone, IAEA, INDC(NDS)-0833, 2021).", "At Au the isomer shift comes out as +7.90 mm/s.", "At Au the calculation gives a contact hyperfine field of +121.2 T, counted as positive along the crystal's net spin moment.", "The isomer shift is against a source in Pt, from the density at the nucleus by a straight line that is fitted to the measured shifts of 12 sites. It misses those by nearly a fifth of their range, so the shift isn't given as a value.", "The remaining notes are on the crystal's structure and ground state.", "We don't give the energy above the hull and the band gap with spin–orbit coupling, which are in doubt."]}, "run_times": {"this_property": ["r²SCAN single point with electric field gradients (5 atoms, 1,764 k-points, spin-polarised): 3.5 min on 4 vCPUs (Intel Xeon).", "r²SCAN single point with electric field gradients on a coarser k-mesh as a check (5 atoms, 864 k-points, spin-polarised): 1.8 min on 4 vCPUs (Intel Xeon).", "Together these used 21 vCPU-minutes."]}}